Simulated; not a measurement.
{"property": "capture of carriers at a defect's level", "host": "wurtzite AlN", "formula": "AlN", "space_group": "P6_3mc", "defect": "Ir on a site of Al", "symbol": "Ir_Al", "level": "(-1/-2)", "series": ["Capture at the levels of Ir_Al in wurtzite AlN", "Capture at the (-1/-2) level of Ir_Al in wurtzite AlN, alone and with a neighbouring defect", "Capture at the (-1/-2) level of defects on a site of Al in wurtzite AlN", "Capture at the (-1/-2) level of Ir on a cation's site, in several hosts"], "method": "Every value is calculated by DFT, and not measured, in our plane-wave PAW DFT code. Each is under its method's name: the screened hybrid HSE06; DD-r²SCAN, which is r²SCAN with a share of 1/ε∞ = 0.236 of unscreened exact exchange; the middle-range hybrid HISS; or plain r²SCAN, whose gap is too narrow. The cell has 160 sites, on r²SCAN's lattice, with one mean-value k-point and smooth cutoffs centred on 480 eV (HSE06 and HISS) and 570 eV (DD-r²SCAN and r²SCAN). Each charge's start came from a search of many sites, shapes and spins in r²SCAN and HSE06. HSE06 relaxed those starts. To find two states that a downhill path joins, one charge's structure is then given the other charge and relaxed. Each method relaxed both states at those spins, and followed each along the line through the minima, with closed shells kept unpolarised. Lower electronic states were searched for at both minima's structures, and not at the other points. The points take a looser SCF tolerance than the default, which moved a test's energy by under 0.2 meV. Where the carrier leaves its orbital on the defect, the difference of the two curves is extended as a straight line. Levels have Kumagai and Oba's correction (Phys. Rev. B 89, 195205), and count from that method's own band edges. The ions beyond the cell are added, as a second vibration that a point charge displaces, to the relaxation energies, Huang–Rhys factors, light, barriers and cross-sections. Cross-sections follow Alkauskas, Yan and Van de Walle (Phys. Rev. B 90, 075202), on each method's anharmonic curves. All take HSE06's electron–phonon coupling with the bands within 26 meV of the edge, uncorrected for the cell's charge, and a point charge's Sommerfeld factor at HSE06's harmonic mean mass. That analysis is by our own code. There is no spin–orbit coupling, dispersion term, vibrational entropy or narrowing of the gap by vibrations.", "lab_check": {"result": "This kind missed most of the marks that were set before it was compared with measurements. Only its levels passed. The figures are HSE06's, mostly for Si, Ge and GaN, and no gate oxide or silicon nitride was checked.", "levels": "Passed in HSE06 and DD-r²SCAN, and missed in the other two. 55 of 57 were found, and missed by 0.13 eV on average (10% of the gap), and by up to 0.67. DD-r²SCAN's missed by 0.13, HISS's by 0.18 and r²SCAN's by 0.28. Differences within a host missed by 0.14 eV, which is 90% of their mean size, though those over 0.2 eV had the right sign in 93% of pairs. The only three in oxides (Ga₂O₃ and ZnO) were all about 0.4 eV too shallow (34 to 71% of their depth). HSE06's gaps of GaN and AlN are 8% too narrow, and the other hybrids' 5 to 16% too wide. Oxides' gaps may be further off.", "relaxation_energies": "Missed. 20 were too large by 0.17 eV on average (53% of the measured mean), as an offset and not a factor, and the other hybrids' were larger still. In GaN about 0.07 eV of that comes from how the measured ones are defined. Changes within a host were good to 28%, and those over 0.1 eV had the right sign in 96% of pairs. Ten phonon energies were 37% too low, largely as they leave out the ions beyond the cell.", "light": "Missed. All 16 energies were too low, by 0.45 eV on average (17%; DD-r²SCAN's missed by 12% and HISS's by 11%) and by up to 1.3 in ZnO, though changes over 0.2 eV within a host all had the right sign. Ten widths in GaN were within 11% on average, but their order was unreliable.", "cross_sections": "Missed badly. 30 of 44 got a value. The 16 that release under three times their relaxation energy were off by a median factor of 10, and by up to 10⁵. The other 14 were off by a median factor of about 6,000, and by up to 10¹⁰ or more, nearly all too low, as were all 7 at attractive centres.", "barriers": "Missed. The cross-sections' own had a value for only 11, which missed by 0.02 eV on average, or as much as their size. Of the 16 classical barriers on the curves, 8 were under 0.1 eV, and the rest were 0.12 to 2.3 eV. So a high barrier or a small cross-section here doesn't show that the real capture is slow."}, "known_error": "A random sample, of 69 levels of 25 defects, was repeated in HSE06 in a cell about twice as large, at one k-point. In gaps over 2 eV the levels moved by 0.3% of the gap on average, the relaxation energies by 1.5% of their mean and the barriers by 5% of theirs. In narrower gaps those were 1.3%, 7% and 27%, the last mostly in a few cases. Cross-sections typically moved under twofold, but at worst by over 10⁵ (in Ge). By the later, fuller set of those repeats, about one in nine distances between the minima, and one in seven Huang–Rhys factors, moved by 10% or more. Searching 26 crossings in all coordinates changed their barriers by about 20% of their mean, and lowered 5 by over 0.1 eV. In a small cell, VASP's HSE06 repeated 172 sums of the two relaxation energies to 0.3% of their mean in the wider gaps, and to 0.5% in the narrower. In one more it ended in another electronic state, and was 55% higher. A barrier that rests on an extended curve is rough. Searching 47 defects again, with three times the random moves, found a state that was over 0.1 eV lower at 5 of their 154 stable charges (3%), all in oxides.", "definitions": "Q is the mass-weighted distance along the straight line from the higher charge's minimum (x = 0) to the lower's (x = 1). A charge's relaxation energy is its energy at the other's structure above its own minimum. Its phonon energy is from the cell's curvature along Q about that minimum, and its Huang–Rhys factor counts the phonons in its relaxation. A barrier on the curves is the least classical energy at which the two states meet, with the carrier at its band's edge. Tunnelling or a crossing off the line can make a real activation energy far lower, and a repulsive centre's field adds to it. Marcus's is (released − λ)²/4λ, for the mean relaxation energy λ, where the two are within twofold. A capture is inverted if it releases more than the final charge's relaxation energy. Light's energies are vertical ones, between the level and that band's edge. They're given where they lie in the gap and both charges keep the carrier on the defect, and don't show that it glows. A width is at half height, for a Gaussian. It takes one vibration along the line for all those in the cell, and so is narrower than they would give wherever soft and stiff ones both take part. A cross-section is for direct capture by many phonons alone, into one final structure, and is the coefficient over √(3kT/m), with the density-of-states mass. It leaves out capture through excited or hydrogen-like states, other vibrations, Auger capture and light, so a real one can be far larger. The carrier is taken to be in its band, though many oxides trap holes by themselves. A host's atom between the sites, with an empty site beside it, has sometimes just swung aside by about 1 Å, with its bonds whole. A small v is a vacancy.", "notes_with_values_in_HSE06_unless_they_name_another_method": ["Some of these results are doubtful; see the notes after them."], "band_gap_eV": {"HSE06": 5.59, "DD-r²SCAN": 6.65, "HISS": 6.62, "r²SCAN": 4.91}, "level_above_valence_band_eV": {"HSE06": 4.3, "DD-r²SCAN": 4.88, "HISS": 4.95, "r²SCAN": 3.68}, "distance_between_the_minima_u½Å": {"HSE06": 5.06, "DD-r²SCAN": 5.22, "HISS": 5.05, "r²SCAN": 5.08}, "longest_move_of_an_atom_Å": {"HSE06": 0.34, "DD-r²SCAN": 0.35, "HISS": 0.34, "r²SCAN": 0.34}, "part_of_each_relaxation_energy_from_ions_beyond_the_cell_eV": 0.2, "states": [{"charge": -1, "net_spin_μB": 3, "structure_in_HSE06": "One Ir lies on a 4-fold site of Al, with 4 N at 2.10 to 2.14 Å.", "relaxation_energy_eV": {"HSE06": 0.99, "DD-r²SCAN": 1.06, "HISS": 1.05, "r²SCAN": 0.98}, "phonon_energy_meV": {"HSE06": 14, "DD-r²SCAN": 15, "HISS": 15, "r²SCAN": 14}, "Huang_Rhys_factor": {"HSE06": 56.0, "DD-r²SCAN": 60.0, "HISS": 57.0, "r²SCAN": 56.0}}, {"charge": -2, "net_spin_μB": 2, "structure_in_HSE06": "One Ir lies 0.48 Å from a 4-fold site of Al, with 4 N at 2.03 to 2.25 Å.", "relaxation_energy_eV": {"HSE06": 0.9, "DD-r²SCAN": 0.94, "HISS": 0.89, "r²SCAN": 1.02}, "phonon_energy_meV": {"HSE06": 18, "DD-r²SCAN": 18, "HISS": 19, "r²SCAN": 18}, "Huang_Rhys_factor": {"HSE06": 40.0, "DD-r²SCAN": 42.0, "HISS": 39.0, "r²SCAN": 46.0}}], "electron_capture": {"reaction": "Ir_Al(-1) + e⁻ → Ir_Al(-2)", "centre": "repulsive", "energy_released_eV": {"HSE06": 1.3, "DD-r²SCAN": 1.77, "HISS": 1.67, "r²SCAN": 1.23}, "barrier_rests_on_an_extended_curve_in": "HSE06, DD-r²SCAN, HISS and r²SCAN", "barrier_on_the_curves_eV": {"HSE06": 0.02, "HISS": 0.08, "r²SCAN": 0.01}, "Marcus's_barrier_eV": {"HSE06": 0.03, "DD-r²SCAN": 0.15, "HISS": 0.13, "r²SCAN": 0.01}, "emitted_light_eV": {"HSE06": 0.4, "DD-r²SCAN": 0.83, "HISS": 0.78, "r²SCAN": 0.21}, "absorbed_light_that_frees_the_carrier_eV": {"HSE06": 2.29, "DD-r²SCAN": 2.83, "HISS": 2.72, "r²SCAN": 2.21}, "direct_multiphonon_cross_section_at_300_K_cm²": {"HSE06": 4.2e-17, "DD-r²SCAN": 5.3e-18, "HISS": 7.5e-18, "r²SCAN": 5.2e-17}, "its_range_among_the_hybrids_in_decades": 0.9, "in_HSE06": {"coupling_eV_per_u½Å": 0.016, "coupling_taken_at": "Ir_Al(-2)", "Sommerfeld_factor_at_300_K": 0.0077, "coefficient_at_300_K_cm³_per_s": 9e-10, "cross_section_cm²": {"150 K": 8.7e-18, "450 K": 8.2e-17}, "its_activation_energy_near_300_K_eV": 0.05}}, "hole_capture": {"reaction": "Ir_Al(-2) + h⁺ → Ir_Al(-1)", "centre": "attractive", "energy_released_eV": {"HSE06": 4.3, "DD-r²SCAN": 4.88, "HISS": 4.95, "r²SCAN": 3.68}, "barrier_on_the_curves_eV": {"HSE06": "over 2.5", "DD-r²SCAN": "over 2.5", "HISS": "over 2.5", "r²SCAN": "over 2.5"}, "Marcus's_barrier_eV": {"HSE06": "over 2.5", "DD-r²SCAN": "over 2.5", "HISS": "over 2.5", "r²SCAN": 1.79}, "emitted_light_eV": {"HSE06": 3.31, "DD-r²SCAN": 3.82, "HISS": 3.9, "r²SCAN": 2.7}, "its_width_at_0_K_eV": {"HSE06": 0.44, "DD-r²SCAN": 0.45, "HISS": 0.45, "r²SCAN": 0.44}, "absorbed_light_that_frees_the_carrier_eV": {"HSE06": 5.2, "DD-r²SCAN": 5.82, "HISS": 5.84, "r²SCAN": 4.7}, "doubts_on_the_cross_section": "In HSE06 the capture releases over three times its relaxation energy, where one vibration gives far too little, and other routes usually take over. An attractive centre often captures much faster through its hydrogen-like states.", "direct_multiphonon_cross_section_at_300_K_cm²": {"HSE06": "under 1e-24", "DD-r²SCAN": "under 1e-24", "HISS": "under 1e-24", "r²SCAN": "under 1e-24"}, "in_HSE06": {"coupling_eV_per_u½Å": 0.005, "coupling_taken_at": "Ir_Al(-2)", "Sommerfeld_factor_at_300_K": 32.0}}, "agreement_between_methods": {"the_level_lies": {"in the gap's upper half": "HSE06, DD-r²SCAN, HISS and r²SCAN"}, "the_lower_barrier_on_the_curves_is": {"the electron's": "HSE06, DD-r²SCAN, HISS and r²SCAN"}, "the_electron's_capture_is": {"inverted": "HSE06, DD-r²SCAN, HISS and r²SCAN"}, "the_hole's_capture_is": {"inverted": "HSE06, DD-r²SCAN, HISS and r²SCAN"}, "range_of_λ_among_the_hybrids_as_percent_of_its_mean": 6}, "atoms_in_HSE06": {"orbital_that_takes_the_carrier": "By Löwdin's projections at x = 0.5 and one k-point, which can make like atoms differ, it has 61% on Ir1 (mostly d) and 7% on N1 (mostly p), and 1% on the half of the atoms that is furthest from the defect.", "bonds_and_near_distances_that_change_most_Å_from_-1_to_-2": ["Al1–N1 2.711 → 2.322", "N2–Ir1 2.138 → 2.253", "N4–Ir1 2.139 → 2.254", "N3–Ir1 2.138 → 2.253", "N1–Ir1 2.104 → 2.028", "Al1–N5 1.927 → 1.998"], "columns": "atom | place at x = 0, in Å from the defect's middle | move to x = 1, in Å | moments at x = 0 and 1, in μB | Bader charges likewise", "nearest_atoms": ["Ir1 | 0.00 0.00 0.00 | 0.00 0.00 0.34 | 1.89 1.28 | 0.57 0.07", "N1 | 0.00 0.00 2.10 | 0.00 0.00 0.26 | 0.12 0.12 | -2.21 -2.23", "N2 | 0.00 1.98 -0.80 | 0.00 -0.06 -0.04 | 0.14 0.07 | -2.20 -2.26", "N3 | 1.71 -1.00 -0.80 | -0.05 0.03 -0.04 | 0.15 0.07 | -2.20 -2.27", "N4 | -1.72 -1.00 -0.80 | 0.05 0.03 -0.04 | 0.15 0.07 | -2.20 -2.27", "Al1 | 0.00 0.00 4.82 | 0.00 0.00 -0.13 | 0.01 0.00 | 2.49 2.49", "N5 | 0.00 0.00 6.74 | 0.00 0.00 -0.06 | 0.00 0.00 | -2.48 -2.48"]}, "curves_in_HSE06": {"columns": "x | Q in u½Å | the cell's energy in eV above its own minimum, of Ir_Al(-1) | of Ir_Al(-2). Brackets mark a point that the curve leaves out, as one charge's electrons are changing their state there or before it, and a dash one that wasn't obtained.", "points": ["-2.00 | -10.12 | 2.662 | (3.897)", "-1.55 | -7.83 | 1.462 | (2.761)", "-1.02 | -5.15 | 0.597 | (1.816)", "-0.45 | -2.27 | 0.120 | (1.101)", "0.00 | 0.00 | 0.000 | (0.702)", "0.25 | 1.27 | 0.043 | 0.487", "0.50 | 2.53 | 0.179 | 0.232", "0.75 | 3.80 | 0.423 | 0.061", "1.00 | 5.06 | 0.787 | 0.000", "1.38 | 7.00 | 1.593 | 0.160", "1.73 | 8.78 | 2.618 | 0.617", "2.09 | 10.56 | 3.951 | 1.424", "2.43 | 12.32 | 5.636 | 2.648"]}, "host_crystal": {"primitive_cell_Å": ["3.1071 0.0000 0.0000", "-1.5536 2.6908 0.0000", "0.0000 0.0000 4.9789"], "supercell_matrix": [[-4, 0, 0], [1, -2, 2], [2, 5, 0]], "nearest_image_Å": 12.4, "means_over_directions_in_r²SCAN": {"optical_permittivity": 4.24, "static_permittivity": 8.23, "mean_longitudinal_optical_phonon_meV": 113}, "masses_of_one_band_and_valley_in_HSE06": {"electron": {"density_of_states": 0.3, "harmonic_mean": 0.3}, "hole": {"density_of_states": 1.6, "harmonic_mean": 0.64}}}, "notes_on_the_results": {"notes_with_values_in_HSE06_unless_they_name_another_method": ["In HSE06, DD-r²SCAN and HISS the carrier changes its orbital on the defect between the minima. The curves keep to one orbital, so barriers beyond that change are less sure."]}, "run_times": ["HSE06 relaxation and search for lower electronic states in our DFT code, 3 runs (160 atoms): 22 to 25 s each on one H100.", "HSE06 in our DFT code: both charges' relaxations, the points of both curves, and the searches for lower electronic states (160 atoms): 215 s on one H100.", "HSE06 relaxation of the perfect supercell, and band edges in the primitive cell, in our DFT code (160 atoms): 16 s on one H200.", "HSE06 electron–phonon couplings with the band edges in our DFT code (160 atoms): 108 s on one H100.", "DD-r²SCAN in our DFT code: both charges' relaxations, the points of both curves, and the searches for lower electronic states (160 atoms): 269 s on one H100.", "DD-r²SCAN relaxation of the perfect supercell, and band edges in the primitive cell, in our DFT code (160 atoms): 19 s on one H100.", "HISS in our DFT code: both charges' relaxations, the points of both curves, and the searches for lower electronic states (160 atoms): 261 s on one H100.", "HISS relaxation of the perfect supercell, and band edges in the primitive cell, in our DFT code (160 atoms): 34 s on one H200.", "r²SCAN in our DFT code: both charges' relaxations, the points of both curves, and the searches for lower electronic states (160 atoms): 751 s on 32 vCPUs (AMD EPYC 9755).", "r²SCAN relaxation of the perfect supercell, and band edges in the primitive cell, in our DFT code (160 atoms): 27 s on 32 vCPUs (Intel Xeon)."]}